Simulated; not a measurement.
{"formula": "NaBiWMoO8", "space_group": "I-4", "property": "electric field gradients and quadrupole couplings", "method": {"name": "r²SCAN", "program": "dft", "known_error": "In our tests on 74 crystals, 83 quadrupole couplings of various elements lay typically 10% from the measured ones, and within 25% four times in five, though small ones can be far off."}, "notes": ["The gradients are for atoms at rest. Vzz is the tensor's principal value of largest size. A coupling is the size of eQVzz/h, for the isotope's tabulated quadrupole moment Q (Stone, IAEA, INDC(NDS)-0833, 2021, and for Bi arXiv:2503.19488). A site's number counts its element's sites in the structure's order. The gradients are calculated with harder PAW data than usual, which can change the gradients at elements other than Bi by about a tenth.", "Spin–orbit coupling is left out, which can move the gradients at and beside Bi and W. In our tests it moved some heavy elements' by next to nothing, and Bi's in Bi₂Se₃ by over half.", "The remaining notes are on the crystal's structure and ground state.", "With spin–orbit coupling a gap in r²SCAN is usually too narrow, so it needn't be nearer the real one than the gap without."], "values": {"sites": {"Na": {"Vzz_1e21_V_per_m2": -0.28, "asymmetry": 0.0, "isotope": "23Na", "quadrupole_coupling_size_MHz": 0.716, "highest_NQR_line_MHz": 0.358}, "Bi": {"Vzz_1e21_V_per_m2": -2.29, "asymmetry": 0.0, "Vzz_axis": "along c", "isotope": "209Bi", "quadrupole_coupling_size_MHz": 23.4, "highest_NQR_line_MHz": 3.89}, "W": {"Vzz_1e21_V_per_m2": 5.81, "asymmetry": 0.0}, "Mo": {"Vzz_1e21_V_per_m2": 9.78, "asymmetry": 0.0, "isotope": "95Mo", "quadrupole_coupling_size_MHz": 5.2, "highest_NQR_line_MHz": 1.56}, "O1": {"Vzz_1e21_V_per_m2": 3.4, "asymmetry": 0.31, "isotope": "17O", "quadrupole_coupling_size_MHz": 2.1, "highest_NQR_line_MHz": 0.619}, "O2": {"Vzz_1e21_V_per_m2": 3.33, "asymmetry": 0.64, "isotope": "17O", "quadrupole_coupling_size_MHz": 2.06, "highest_NQR_line_MHz": 0.579}}}, "structure": {"cell": {"a": 5.268, "c": 11.432}, "sites": [["Na", "2a", 0, 0, 0], ["Bi", "2c", 0, 0.5, 0.25], ["W", "2b", 0, 0, 0.5], ["Mo", "2d", 0, 0.5, 0.75], ["O", "8g", 0.148, 0.2399, 0.4128], ["O", "8g", 0.1559, 0.7392, 0.833]], "relaxed_in": "r²SCAN", "starting_structure": "a calculated one from the Open Quantum Materials Database"}, "ground_state": {"method": "r²SCAN", "program": "dft", "energy_above_hull_meV_per_atom": 0, "magnetic_order": "none"}, "notes_on_the_results": {"notes": ["By Löwdin's projections, Bi's p orbital along the axis of Vzz holds 0.48 electrons, and the two across it 0.47 each on average. These counts move charge from anions to cations, so they compare only between sites with like neighbours, and to about 0.03 electron. In our tests an imbalance of under 0.2 electron followed the gradient poorly.", "The remaining notes are on the crystal's structure and ground state.", "Without spin–orbit coupling, a wide gap in r²SCAN of an oxide of Bi is typically within about 10% of the measured edge of absorption."]}, "run_times": {"this_property": ["r²SCAN single point with electric field gradients (12 atoms, 245 k-points, 800 eV cutoff): 61 s on 4 vCPUs (Intel Xeon).", "r²SCAN single point (12 atoms, 245 k-points): 24 s on 4 vCPUs (Intel Xeon).", "Together these used 5.7 vCPU-minutes."]}}